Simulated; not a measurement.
{"formula": "Hf4Co3Ru", "space_group": "I4/mmm", "property": "orbital make-up of the electronic states", "method": {"name": "r²SCAN, with Löwdin's projections of the states", "program": "our DFT code", "known_error": "In our tests on 61 crystals, our DFT code and VASP agreed within 0.05 eV on a centre and 1 point on a share nine times in ten, but another choice of orbitals often changes a share by 10 to 60% of itself, and typically moves a centre by 0.1 eV, or by 0.3 for an early metal's d and 0.7 for a metal's p."}, "notes": ["Our DFT code projects the states on free atoms' orbitals, made orthogonal by Löwdin's method, and our own script averages over energy, so counts and shares are approximate.", "A shell's centre is the mean energy of the middle 80% of its filled states, over all its element's atoms, and its marks are the means around their 10% and 90% points. Its count includes its share of the bonds, so a formally empty shell has one too.", "Energies are from the Fermi level, and states are counted down to −12 eV, or −17 for Hf 5d. A shell may have gaps between its marks, so its centre is a mean and needn't be a level. Weight in a distant band can pull a mark far out, and the centre too.", "Densities of states are of both spins, and are converged to about 5%, except beside narrow peaks and in dips. Those at the Fermi level are averaged over about 0.1 eV, so beside a steep edge they take in its tail.", "The rest of the states lies in shells that aren't named, such as most elements' outer s, or in no orbital, as between the atoms. Most metals' empty p shells aren't projected on, so their neighbours' counts and shares take in part of that weight.", "These states are calculated without spin–orbit coupling, which would split Hf 5d.", "The remaining notes are on the crystal's structure and ground state.", "r²SCAN puts the magnetic metals Cr, Fe and Co too low in energy beside many of their compounds, so one that has been made can seem unstable, most of all where that element is among its competing phases.", "r²SCAN can give a metal moments that are too large, or that the real one lacks, and can choose the wrong order."], "values": {"filled_shells": {"Hf 5d": {"electrons_per_atom": 3.1, "centre_eV": -2.67, "lower_mark_eV": -4.6, "upper_mark_eV": -0.8}, "Co 3d": {"electrons_per_atom": 7.8, "centre_eV": -2.43, "lower_mark_eV": -3.9, "upper_mark_eV": -1.3}, "Ru 4d": {"electrons_per_atom": 7.4, "centre_eV": -2.88, "lower_mark_eV": -4.3, "upper_mark_eV": -1.6}}, "states_at_the_fermi_level_per_eV_per_atom": 0.43, "mean_states_per_eV_per_atom_in_ranges_from_the_fermi_level": {"−1.5 to 0 eV": 0.68, "−0.3 to 0 eV": 0.42, "0 to 0.3 eV": 0.46, "0 to 1.5 eV": 0.75}, "shares_at_the_fermi_level_percent": {"Hf 5d": 57, "Co 3d": 16, "Ru 4d": 5, "the rest": 21}, "states_at_the_fermi_level_per_eV_per_atom_of_its_element": {"Hf 5d": 0.5, "Co 3d": 0.19, "Ru 4d": 0.17}}, "structure": {"cell": {"a": 4.508, "c": 12.757}, "sites": [["Hf", "8g", 0, 0.5, 0.1262], ["Co", "2a", 0, 0, 0], ["Co", "4e", 0, 0, 0.2491], ["Ru", "2b", 0, 0, 0.5]], "relaxed_in": "r²SCAN", "starting_structure": "a calculated one from the Alexandria database"}, "ground_state": {"method": "r²SCAN", "program": "our DFT code", "energy_above_hull_meV_per_atom": 21, "magnetic_order": "ferromagnetic"}, "notes_on_the_results": {"notes": ["Within 1.5 eV of the Fermi level the density of states, per eV and atom and averaged over about 0.1 eV, is highest (1.81) at the lower end of that range. Within 1.5 eV of the Fermi level it is lowest (0.39) at −0.35 eV."]}, "run_times": {"this_property": ["Our DFT code, r²SCAN single point with density of states (8 atoms, 8×8×8 k-mesh, 16×16×16 k-mesh for the density of states, spin-polarised): 35 s on 16 vCPUs (AMD EPYC)."]}}